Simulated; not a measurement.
{"formula": "Li6NBr3", "space_group": "Ibca", "property": "point defect", "of": {"defect": "Pm on Li's site", "site": ["Li", "16f", 0.1839, 0.1442, 0.6934]}, "method": {"name": "DD-RSH-CAM supercell at one k-point, with the atoms held where r²SCAN left them after a search in PBEsol, and corrected for its size, with the 4f electrons of Pm held in the core, as many as Pm³⁺ has", "program": "VASP 6.6.1, with our DFT code for the band gap and the permittivities, and pydefect 0.10.1 for the correction", "known_error": "This sort of defect wasn't checked systematically, but donors' levels deeper than 0.1 eV were 0.4 eV from measured ones on average, and anion vacancies' 0.2 eV; any level at which the 4f shell of Pm gains or loses an electron is missing, and so is any charge that needs one."}, "notes": ["The 4f electrons of Pm are held in the core, so any band edge, level or trapping that they would bring is left out.", "Each charge's spin was chosen at a k-point that splits degenerate levels, and in PBEsol unless another came close there, so a higher one may be the true one. Only the nearest neighbours are listed, so longer bonds may be left out.", "The remaining notes are on the crystal's structure and ground state.", "The gap in r²SCAN is typically 20 to 30% too narrow, by our tests."], "caution": "Some of these results are doubtful; see the notes after them.", "structure": {"cell": {"a": 11.409, "b": 11.508, "c": 22.569}, "sites": [["Li", "16f", 0.0649, 0.1058, 0.0578], ["Li", "16f", 0.1066, 0.1114, 0.4646], ["Li", "16f", 0.1123, 0.0667, 0.9465], ["Li", "16f", 0.1358, 0.142, 0.2191], ["Li", "16f", 0.1462, 0.1792, 0.8067], ["Li", "16f", 0.1839, 0.1442, 0.6934], ["N", "8a", 0, 0, 0], ["N", "8b", 0.25, 0.25, 0.25], ["Br", "8c", 0.4713, 0, 0.25], ["Br", "8d", 0.25, 0.2306, 0], ["Br", "8e", 0, 0.25, 0.1368], ["Br", "8e", 0, 0.25, 0.3857], ["Br", "16f", 0.231, 0.0102, 0.127]], "relaxed_in": "r²SCAN", "starting_structure": "a calculated one from the Materials Project"}, "values": {"host_band_gap_eV": 4.94, "stable_charges": [2, 1, 0, -1], "transition_levels": [{"charges": "+2/+1", "above_valence_band_eV": 3.12, "below_conduction_band_eV": 1.83}, {"charges": "+1/0", "above_valence_band_eV": 3.92, "below_conduction_band_eV": 1.03}, {"charges": "0/-1", "above_valence_band_eV": 4.39, "below_conduction_band_eV": 0.55}]}, "ground_state": {"method": "r²SCAN", "program": "our DFT code", "energy_above_hull_meV_per_atom": 8, "magnetic_order": "none"}, "notes_on_the_results": {"notes": ["Charges from +2 to −2 were calculated, in a supercell of 80 atoms whose images lie 11.4 Å apart. There, at one mean-value k-point, away from Γ, VASP relaxed 20 defect structures with PBEsol, and then, with r²SCAN, the best at each charge that the defect held. A relaxation stops, often at its first step in the second functional, once it is predicted to gain under 4 meV more in the first or 8 meV in the second, and that gain is counted. One that runs out of steps may have up to 50 meV left. The size correction (after Kumagai and Oba) uses a static permittivity of 8.0 to 8.2 by axis. Of three sites it is on the one that is lowest at a charge of +2, by 0.22 and 0.27 eV in PBEsol. Its other charges were started only there, and on another site its levels may differ. Of the six sites that Li has, only three were calculated.", "VASP then ran DD-RSH-CAM on five of the defect's structures and on the perfect cell, with the atoms held. Those are the states that were stable in r²SCAN or might become so, and the hybrid hasn't tested any other charge. The valence-band top is the perfect cell's highest level, moved by r²SCAN's step from its k-point to the true top, and the gap of 4.9 eV is DD-RSH-CAM's by our DFT code. DD-RSH-CAM's share of exact exchange falls from 100% at short range to 31% at long range, which is the inverse of the crystal's electronic permittivity, and is half way between at 0.4 Å.", "As the Fermi level rises through the gap, the defect's charge goes from +2 to +1, then 0, then −1. (+2/+1) lies 3.12 eV above the valence-band top and 1.83 eV below the conduction-band bottom. (+1/0) lies 3.92 eV above the valence-band top and 1.03 eV below the conduction-band bottom. (0/−1) lies 4.39 eV above the valence-band top and 0.55 eV below the conduction-band bottom.", "Counting from the valence-band top, the study from r²SCAN's energies, in HSE06's gap of 3.5 eV, has (+2/+1) at 2.25 eV; (+1/0) at 3.07 eV; (0/−1) at 3.47 eV. That puts (+2/+1) 1.23 eV, (+1/0) 0.42 eV and (0/−1) 0.02 eV below HSE06's conduction-band bottom.", "At a charge of +2, it has 1 N at 2.14 Å and 2 Br at 2.90 to 2.96 Å, where Li had 1 N at 1.92 Å and 3 Br at 2.52 to 2.74 Å (of which 1 Br is now 3.23 Å away), and lies 1.0 Å off the site, and one Li atom has moved 1.1 Å away from the defect's site. At a charge of +1, with one unpaired electron and 77% of the atoms' spin on one Pm, it has 1 N at 2.15 Å and 2 Br at 2.99 to 3.03 Å, where Li had 1 N at 1.92 Å and 3 Br at 2.52 to 2.74 Å (of which 1 Br is now 3.15 Å away), and lies 0.8 Å off the site, and one Li atom has moved 1.5 Å off its site. At a charge of 0, with two unpaired electrons and 67% of the atoms' spin on one Pm, it has 1 N at 2.17 Å and 3 Br at 3.00 to 3.08 Å, where Li had 1 N at 1.92 Å and 3 Br at 2.52 to 2.74 Å, and lies 0.3 Å off the site, and one Li atom has moved 1.2 Å away from the defect's site. At a charge of −1, with one unpaired electron and 67% of the atoms' spin on one Pm, it has 1 N at 2.17 Å and 2 Br at 3.06 Å, where Li had 1 N at 1.92 Å and 3 Br at 2.52 to 2.74 Å (of which 1 Br is now 3.20 Å away), and lies 0.4 Å off the site, and one Li atom has moved 1.3 Å away from the defect's site.", "At a charge of −1, DD-RSH-CAM leaves a force of 1.4 eV/Å, net of any in the perfect cell, on an atom, so that state might gain up to some tenths of an eV by relaxing."]}, "run_times": {"this_property": ["Our DFT code, r²SCAN DFPT permittivity and Born charges with their ground state (80 atoms, 16 k-points, further k-points of its own for the field's response): 81 s on 16 vCPUs (AMD EPYC).", "Our DFT code, RPA@r²SCAN dielectric matrix at one q-point with its ground state (80 atoms, 1 k-point, 6,181 empty bands, 100 eV screening cutoff): 18 min on 16 vCPUs (AMD EPYC).", "Our DFT code, DD-RSH-CAM single point (80 atoms, 4 k-points): 6.5 min on 32 vCPUs (AMD EPYC).", "Our DFT code, r²SCAN single point (80 atoms, 9 k-points): 12 s on 16 vCPUs (AMD EPYC).", "Our DFT code, HSE06 single point (80 atoms, 4 k-points): 5.3 min on 32 vCPUs (AMD EPYC).", "Our DFT code, r²SCAN single point with band energies (80 atoms, 16 k-points, bands at 4 k-points): 20 s on 16 vCPUs (AMD EPYC).", "Our DFT code, r²SCAN DFPT Γ-point phonons, permittivity and Born charges with their ground state (80 atoms, 16 k-points, further k-points of its own for the field's response): 9.6 min on 16 vCPUs (AMD EPYC).", "pydefect, finite-size charge corrections, 23 runs: 2 to 4 s each on 4 vCPUs, summing to 60 s.", "Its runs, timed or not, include those on the perfect crystal, and the semilocal search for the defect's structures."]}}